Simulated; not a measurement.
{"formula": "Ti4CN2", "space_group": "Cmcm", "property": "relaxed structure and formation energy", "method": {"name": "r²SCAN", "program": "dft", "known_error": "On compounds other than oxides and halides in our tests, it missed measured formation enthalpies by 0.06 eV per atom and volumes by 1.6% on average. Its competing phases and elements may have used any of our builds. Put on one zero, their energies agreed within 0.13 meV per atom in nine of ten, but about one magnetic run in fifty ended in another state."}, "notes": ["A learned potential took the relaxation's first steps, and DFT finished it. No distortion of lower symmetry was looked for, except any that an order of spins or orbitals brings, so the crystal may be unstable against one.", "The hull is built from a list of measured and predicted phases of these elements, in the same method. Most of those were relaxed by a learned potential and then loosely by DFT, which in a few left the potential's cell as it was.", "In our tests the cohesive energies of 22 transition metals missed by 0.4 eV per atom on average, and a compound carries its elements' errors in proportion.", "The states at the Fermi level are averaged over about 0.1 eV.", "A label such as Ti1 counts that element's sites, in the structure's order.", "The formation energy is relative to ω-Ti (lower in r²SCAN than its usual form), graphite and N₂ molecules.", "Our list of phases has no other structure of this formula, so none was compared."], "values": {"formation_energy_eV_per_atom": -1.425, "energy_above_hull_meV_per_atom": 94, "cohesive_energy_eV_per_atom": 6.56, "band_gap_eV": 0.0, "states_at_fermi_level_per_eV_per_atom": 0.27, "unenhanced_sommerfeld_coefficient_mJ_per_K2_per_mol_of_atoms": 0.65, "density_g_per_cm3": 5.19, "volume_Å3_per_atom": 10.58, "magnetic_order": "none", "dimensions_of_bonding": 3, "is_polar": false, "nearest_neighbours_Å": {"Ti–N": 2.04, "Ti–C": 2.12}, "neighbours": {"Ti1": "4 N at 2.12 Å, 2 C at 2.71 Å and 12 Ti at 2.91 to 3.00 Å [TiN₄C₂ octahedron, uneven bonds, angles 87 to 93°]", "Ti2": "2 N at 2.04 Å, 2 C at 2.12 Å and 12 Ti at 2.97 to 3.01 Å", "Ti3": "3 N (1 at 2.04 and 2 at 2.09 Å), 2 C at 2.33 Å and 11 Ti at 2.65 to 3.01 Å", "C": "8 Ti (2 at 2.12, 4 at 2.33 and 2 at 2.71 Å)", "N": "6 Ti (2 at 2.04, 2 at 2.09 and 2 at 2.12 Å)"}, "lowest_mixture_of_other_formulas": [{"formula": "Ti6C3N2", "space_group": "C2/m", "share_of_atoms": 0.524, "formation_energy_eV_per_atom": -1.376, "structure_is_by_analogy": true}, {"formula": "Ti6N5", "space_group": "C2/m", "share_of_atoms": 0.262, "formation_energy_eV_per_atom": -1.854, "structure_is_from": "Alexandria"}, {"formula": "Ti2N", "space_group": "P4_2/mnm", "share_of_atoms": 0.214, "formation_energy_eV_per_atom": -1.458, "structure_is_from": "the Materials Project"}], "energy_above_that_mixture_meV_per_atom": 94}, "structure": {"cell": {"a": 2.999, "b": 9.801, "c": 10.083}, "sites": [["Ti", "4a", 0, 0, 0], ["Ti", "4c", 0, 0.4484, 0.25], ["Ti", "8f", 0, 0.2762, 0.6187], ["C", "4c", 0, 0.1012, 0.25], ["N", "8f", 0, 0.3626, 0.0654]], "relaxed_in": "r²SCAN", "before_relaxation": {"source": "a calculated one from the Alexandria database", "space_group": "Cmcm", "cell": {"a": 3.009, "b": 9.851, "c": 10.116}, "sites": [["Ti", "4a", 0, 0, 0], ["Ti", "4c", 0, 0.4493, 0.25], ["Ti", "8f", 0, 0.2764, 0.619], ["C", "4c", 0, 0.1019, 0.25], ["N", "8f", 0, 0.3628, 0.0655]]}}, "notes_on_the_results": {"notes": ["Through its 2 C and 4 N, Ti1 shares edges with 12 Ti, and corners with 10 Ti (Ti–N/C–Ti 136 to 177°). Through its 2 C and 2 N, Ti2 shares edges with 6 Ti, and corners with 12 Ti (Ti–N/C–Ti 90 to 180°). Through its 2 C and 3 N, Ti3 shares edges with 9 Ti, and corners with 11 Ti (Ti–N/C–Ti 92 to 180°).", "No lower state came from starting with parallel spins.", "It has no gap, as the valence and conduction bands overlap, by at least 0.48 eV."]}, "run_times": {"relaxation_and_ground_state": ["The learned potential PET-MAD, first guess at the structure, which DFT may not use (14 atoms): 13 s on 4 vCPUs (AMD EPYC).", "r²SCAN single point, 5 runs (14 atoms): from 6 s (240 k-points, light settings) to 31 s (240 k-points, spin-polarised, light settings) on 4 vCPUs, summing to 94 s.", "r²SCAN relaxation (14 atoms, 324 k-points, 5 steps): 24 s on 4 vCPUs (Intel Xeon Platinum 8488C).", "r²SCAN single point with band energies, 4 runs (14 atoms, 324 k-points): from 17 s (bands at 24 k-points) to 93 s (bands at 854 k-points) on 4 vCPUs, summing to 2.7 min.", "Together these used 19 vCPU-minutes."]}}